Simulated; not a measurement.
{"formula": "Sn2Sb2Te4S", "space_group": "P-3m1", "property": "effective masses", "method": {"name": "r²SCAN+rVV10 without spin–orbit coupling or phonons, as the bare bands' conductivity masses, averaged over each edge's carriers at 300 K", "program": "The DFT code and BoltzTraP2 26.3.1", "known_error": "In our tests on two lead chalcogenides, of whose gaps spin–orbit coupling takes much, masses without it were about four times the measured ones or more."}, "notes": ["A carrier's mass is the harmonic mean over directions.", "The distance to the next band is the least at one k-point, among the states within 0.1 eV of the edge.", "The remaining notes are on the crystal's structure and ground state.", "Without spin–orbit coupling, a narrow gap in r²SCAN+rVV10 of a compound of Sb, Te, Hg or Tl can be too wide as well as too narrow.", "With spin–orbit coupling a gap in r²SCAN+rVV10 is usually too narrow, so it needn't be nearer the real one than the gap without."], "caution": "Some of these results are doubtful; see the notes after them.", "structure": {"cell": {"a": 4.288, "c": 17.281}, "sites": [["Sn", "2d", "1/3", "2/3", 0.0904], ["Sb", "2c", 0, 0, 0.3161], ["Te", "2d", "1/3", "2/3", 0.4135], ["Te", "2d", "1/3", "2/3", 0.7998], ["S", "1a", 0, 0, 0]], "relaxed_in": "r²SCAN+rVV10", "starting_structure": "a calculated one, made by putting other elements into a structure from the Materials Project or the Crystallography Open Database and relaxing it with the learned potential PET-OMat"}, "values": {"electron_mass_mₑ": 0.17, "electron_masses_by_direction_mₑ": {"in the ab plane": 0.15, "along c": 0.25}, "electron_density_of_states_mass_mₑ": 0.19, "effective_density_of_conduction_states_at_300_K_per_cm3": 2.1e+18, "conduction_bottom_at": "Γ", "distance_to_the_next_conduction_band_eV": 0.21, "hole_mass_mₑ": 0.1, "hole_masses_by_direction_mₑ": {"in the ab plane": 0.085, "along c": 0.19}, "hole_density_of_states_mass_mₑ": 0.095, "effective_density_of_valence_states_at_300_K_per_cm3": 7.3e+17, "valence_top_at": "Γ", "distance_to_the_next_valence_band_eV": 0.61}, "ground_state": {"method": "r²SCAN+rVV10", "program": "dft", "energy_above_hull_meV_per_atom": 29, "magnetic_order": "none"}, "notes_on_the_results": {"notes": ["Spin–orbit coupling, which is left out, takes much of HSE06's gap, so the real masses may be far from these, and even several times lighter.", "Spin–orbit coupling may invert these bands, which would make these masses false."]}, "run_times": {"this_property": ["r²SCAN+rVV10 single point with band energies (9 atoms, 98 k-points, bands at 27 k-points): 24 s on 4 vCPUs (AMD EPYC).", "r²SCAN+rVV10 single point with band energies, 5 runs (9 atoms, 98 k-points): from 14 s (bands at 152 k-points) to 21 s (bands at 320 k-points) on 16 vCPUs (AMD EPYC), summing to 83 s.", "BoltzTraP2, band interpolation and Boltzmann transport (9 atoms, 7 bands, 672 irreducible k-points): 20 s on 4 vCPUs (AMD EPYC).", "Together these used 25 vCPU-minutes."]}}